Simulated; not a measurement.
{"formula": "Li4Mn3O7", "space_group": "P-1", "property": "effective masses", "method": {"name": "r²SCAN+U without spin–orbit coupling or phonons, as the bare bands' conductivity masses, averaged over each edge's carriers at 300 K", "program": "The DFT code and BoltzTraP2 26.3.1"}, "notes": ["A carrier's mass is the harmonic mean over directions.", "The distance to the next band is the least at one k-point, among the states within 0.1 eV of the edge.", "A density-of-states mass is that of one band with both spins which would hold as many carriers.", "The moments are held in their order, which a real crystal may have lost at 300 K. Another order, even of nearly the same energy, can halve or double a heavy mass.", "These masses can depend strongly on the U, and with the same U two codes differed by a quarter in one of our tests. Real carriers in such a crystal may hop as small polarons, which are left out.", "Coordinates of k are in the reciprocal axes of the conventional cell.", "The remaining notes are on the crystal's structure and ground state.", "In our tests on oxides, the gap in r²SCAN with a U missed measured ones by 0.5 eV on average, and was about as often too wide as too narrow.", "r²SCAN+U can choose the wrong magnetic order, or give one to a crystal that really has none."], "caution": "Some of these results are doubtful; see the notes after them.", "structure": {"cell": {"a": 5.01, "b": 5.276, "c": 9.926, "alpha": 102.6, "beta": 101.4, "gamma": 95.51}, "sites": [["Li", "1a", 0, 0, 0], ["Li", "1b", 0, 0, 0.5], ["Li", "2i", 0.1368, 0.5715, 0.1436], ["Li", "2i", 0.2976, 0.1671, 0.2866], ["Li", "2i", 0.4039, 0.7058, 0.4334], ["Mn", "2i", 0.1432, 0.5697, 0.642], ["Mn", "2i", 0.285, 0.1409, 0.782], ["Mn", "2i", 0.4269, 0.7136, 0.9285], ["O", "2i", 0.027, 0.7459, 0.3218], ["O", "2i", 0.0827, 0.7671, 0.8168], ["O", "2i", 0.1968, 0.3795, 0.4663], ["O", "2i", 0.2312, 0.3388, 0.9625], ["O", "2i", 0.3302, 0.8937, 0.6186], ["O", "2i", 0.3691, 0.911, 0.1049], ["O", "2i", 0.4848, 0.5151, 0.7496]], "relaxed_in": "r²SCAN+U (U = 1.7 eV on Mn)", "starting_structure": "a calculated one from the Alexandria database"}, "values": {"electron_mass_mₑ": 2.1, "electron_masses_by_direction_mₑ": {"at 14° from [110]": 1.1, "at 8° from [1−1−1]": 2.9, "at 22° from [101]": 6.6}, "electron_density_of_states_mass_mₑ": 1.5, "effective_density_of_conduction_states_at_300_K_per_cm3": 4.7e+19, "conduction_bottom_at": "zone-boundary point k = (0.5, −0.5, 0)", "distance_to_the_next_conduction_band_of_its_spin_eV": 0.17, "distance_to_the_conduction_bottom_of_the_other_spin_eV": 0.57, "hole_mass_mₑ": 5.9, "hole_masses_by_direction_mₑ": {"at 4° from [110]": 2.4, "at 8° from the normal to the ab plane": 16, "at 8° from [1−10]": 26}, "hole_density_of_states_mass_mₑ": 9.5, "effective_density_of_valence_states_at_300_K_per_cm3": 7.4e+20, "valence_top_at": "zone-boundary point k = (0.5, 0, 0)", "distance_to_the_next_valence_band_of_its_spin_eV": 0.0, "distance_to_the_valence_top_of_the_other_spin_eV": 0.0}, "ground_state": {"method": "r²SCAN+U", "program": "dft", "energy_above_hull_meV_per_atom": 30, "magnetic_order": "ferrimagnetic", "kind_of_order_is_decided_in_this_method": false}, "notes_on_the_results": {"notes": ["HSE06 puts the valence top near k = (0.16, 0.36, −0.18), so the holes' masses may differ from these.", "The gap of these bands, 1.47 eV, is well under HSE06's, 2.75, but HSE06 can overstate the gaps of such compounds, so either may be the nearer.", "The remaining notes are on the crystal's structure and ground state.", "The magnetic order is undecided, since the lowest states are too close to rank with confidence.", "The gap depends on the order: in r²SCAN+U and on the same k-points, another state, with opposed spins and no net moment, has a gap that is 0.19 eV wider."], "on_the_method": {"known_error": "We have no test on magnets or on bands as narrow as its holes', whose masses depend strongly on the functional and the U, and whose real carriers often hop as small polarons."}}, "run_times": {"this_property": ["r²SCAN+U single point with band energies, 5 runs (28 atoms, 168 k-points, spin-polarised): from 24 s (bands at 114 k-points) to 50 s (bands at 320 k-points) on 16 vCPUs (AMD EPYC), summing to 3.5 min.", "BoltzTraP2, band interpolation and Boltzmann transport (28 atoms, 7 bands, 631 irreducible k-points): 8 s on 4 vCPUs (AMD EPYC).", "Together these used 57 vCPU-minutes."]}}